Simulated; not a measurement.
{"formula": "HfB2", "space_group": "P6/mmm", "property": "the elastic constants, and the bulk, shear and Young's moduli, in a hybrid", "method": {"name": "small strains in a hybrid, starting from the crystal as relaxed in PBE0", "program": "dft", "run_in": "PBE0", "as_run": ["The DFT code strained the relaxed crystal in PBE0. Its stresses are corrected for a coarse k-mesh by runs of r²SCAN. r²SCAN has next to no gap there, so that correction is rough. With unscreened exchange a metal's shear constants may be further off."], "in_general": "The crystal is strained slightly along each independent direction, in the hybrid that relaxed it and its own magnetic order. Each cell's atoms are relaxed on a coarse k-mesh, and r²SCAN's change of stress on a fine one corrects for that, except in a magnetic or correlated insulator, or where a strain nearly closes r²SCAN's gap. The moduli are Hill's means at 0 K. The DFT code relaxes the crystal and each strained cell's atoms, and gives the stresses. Our own scripts combine them and fit the constants."}, "caution": "Some of these results are doubtful; see the notes after them.", "values": {"bulk_modulus_in_GPa": 263, "shear_modulus_in_GPa": 269, "Young's_modulus_in_GPa": 601}, "structure": {"cell": {"a": 3.134, "c": 3.477}, "sites": [["Hf", "1a", 0, 0, 0], ["B", "2d", "1/3", "2/3", 0.5]], "relaxed_in": "PBE0", "starting_structure": "a measured one from the Crystallography Open Database"}, "notes_on_the_results": {"notes": ["The DFT code strained the relaxed crystal in PBE0. Its stresses are corrected for a coarse k-mesh by runs of r²SCAN. r²SCAN has next to no gap there, so that correction is rough. With unscreened exchange a metal's shear constants may be further off.", "Elastic constants in GPa (atoms relaxed under strains of about 2%, x along a and y in the plane of a and b): C₁₁ = 650, C₁₂ = 59.6, C₁₃ = 119, C₃₃ = 486, C₄₄ = 284.", "A polycrystal, by Hill's mean: bulk modulus 263 GPa, shear modulus 269 GPa, Young's modulus 601 GPa, Poisson's ratio 0.12.", "With 1,210 k-points on the coarse mesh in place of 900, the bulk and shear moduli are 263 and 266 GPa, and single strains' stiffnesses move by up to 2%.", "Held at the hybrid's lattice and not its own, and with its atoms relaxed, r²SCAN gives a bulk modulus of 259 GPa and a shear modulus of 253 GPa."], "on_the_method": {"caveats": ["With 1,210 k-points on the coarse mesh in place of 900, the bulk and shear moduli are 263 and 266 GPa, and single strains' stiffnesses move by up to 2%."]}}, "run_times": {"this_calculation": ["r²SCAN relaxation in a fixed cell for the elastic constants, 5 runs (3 atoms, 11,109 k-points): from 3 s (1 step) to 30 s (3 steps) on 16 vCPUs (AMD EPYC), summing to 69 s.", "PBE0 relaxation in a fixed cell for the elastic constants, 4 runs (3 atoms, 900 k-points): from 24 s (1 step) to 74 s (2 steps) on 16 vCPUs, summing to 3.0 min.", "r²SCAN single point for the elastic constants, 10 runs (3 atoms): from 1 s (1,210 k-points) to 10 s (11,109 k-points) on 4 vCPUs, summing to 40 s.", "r²SCAN single point for the elastic constants, 2 runs (3 atoms, 11,109 k-points): 10 to 13 s each on 16 vCPUs (Intel Xeon).", "PBE0 single point for the elastic constants, 4 runs (3 atoms, 1,210 k-points): 23 s to 2.1 min each on 16 vCPUs, summing to 5.0 min.", "Together these used 2.6 vCPU-hours."]}}